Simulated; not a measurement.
{"formula": "GdHoH2I4", "space_group": "P-6m2", "property": "effective masses", "method": {"name": "r²SCAN+rVV10 without spin–orbit coupling or phonons, as the bare bands' conductivity masses, averaged over each edge's carriers at 300 K", "program": "Our DFT code and BoltzTraP2 26.3.1"}, "notes": ["A carrier's mass is the harmonic mean over directions.", "The distance to the next band is the least at one k-point, among the states within 0.1 eV of the edge.", "The masses are averaged over magnetic domains.", "Spin–orbit coupling on its heavy atoms can change the masses markedly.", "Real 4f levels, which are left out, can lie within the gap, and then take the place of a band edge.", "The moments are held in their order, which a real crystal may have lost at 300 K. Another order, even of nearly the same energy, can halve or double a heavy mass.", "Values are capped at 50 mₑ. A heavier mass is only rough, and the interpolation's noise can make it far too light.", "The magnetic cell is 4 times as large as the crystal's primitive cell. That folds the bands, so the next band can be the same one, brought from another wavevector.", "The remaining notes are on the crystal's structure and ground state.", "Ho is calculated as trivalent, with its 4f electrons held in the core, so their moment and levels are left out. Its PAW file is pslibrary's, regenerated with an added f projector that was set by agreement with VASP.", "The ground state leaves out spin–orbit coupling, which may narrow its gap.", "The gap in r²SCAN+rVV10 is usually too narrow, but the 4f levels that are left out, above all Pr's and Tb's, can really lie inside a wide gap, and make the real one narrower still.", "r²SCAN+rVV10 can choose the wrong magnetic order, or give one to a crystal that really has none."], "caution": "Some of these results are doubtful; see the notes after them.", "values": {"electron_mass_mₑ": "over 50", "electron_masses_by_direction_mₑ": {"in the ab plane": "over 50", "along c": "over 50"}, "electron_density_of_states_mass_mₑ": 25, "effective_density_of_conduction_states_at_300_K_per_cm3": 3.2e+21, "distance_to_the_next_conduction_band_of_its_spin_eV": 0.0, "hole_mass_mₑ": 1.2, "hole_masses_by_direction_mₑ": {"in the ab plane": 1.4, "along c": 1.0}, "hole_density_of_states_mass_mₑ": 2.1, "effective_density_of_valence_states_at_300_K_per_cm3": 7.4e+19, "distance_to_the_next_valence_band_of_its_spin_eV": 0.21}, "structure": {"cell": {"a": 3.986, "c": 15.428}, "sites": [["Gd", "1a", 0, 0, 0], ["Ho", "1b", 0, 0, 0.5], ["H", "1c", "1/3", "2/3", 0], ["H", "1f", "2/3", "1/3", 0.5], ["I", "2h", "1/3", "2/3", 0.3648], ["I", "2i", "2/3", "1/3", 0.1383]], "relaxed_in": "r²SCAN+rVV10", "starting_structure": "a calculated one from the Open Quantum Materials Database"}, "ground_state": {"method": "r²SCAN+rVV10", "program": "our DFT code", "energy_above_hull_meV_per_atom": 1, "magnetic_order_without_the_4f_moments_of_Ho": "antiferromagnetic"}, "notes_on_the_results": {"notes": ["Electrons: 110 mₑ in the ab plane and 1900 along c, with a harmonic mean of 160. Their density-of-states mass, with all bands and valleys, is 25.5 mₑ. Two bands of one spin meet at the edge, to within 5 meV.", "The conduction bottom is probably gadolinium's empty 4f level, as it chiefly was in 161 of the 162 similar crystals with such heavy electrons whose edges we analysed. The electrons' masses then depend strongly on where that level falls, and in one repeat a second code's was nearly three times as heavy."], "on_the_method": {"known_error": "We have no test on magnets or on bands as narrow as its electrons', whose masses depend strongly on the functional, and whose real carriers often hop as small polarons."}}, "run_times": {"this_property": ["Our DFT code, r²SCAN+rVV10 single point with band energies, 9 runs (32 atoms, 144 k-points, spin-polarised): from 2.2 min (bands at 2 k-points) to 13 min (bands at 160 k-points) on 16 vCPUs (Intel Xeon), summing to 69 min.", "BoltzTraP2, band interpolation and Boltzmann transport (32 atoms, 40 bands, 334 irreducible k-points): 16 s on 4 vCPUs (AMD EPYC).", "Together these used 18 vCPU-hours."]}}